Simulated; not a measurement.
{"formula": "Zr4Ni2H9", "space_group": "P-1", "property": "vacancy", "of": {"defect": "Zr vacancy", "site": ["Zr", "2i", 0.2488, 0.3966, 0.5789], "charge": 0}, "method": {"name": "r²SCAN supercell, relaxed in a fixed cell", "program": "dft", "known_error": "In 25 pure metals the vacancy's energy was 0.3 eV from the measured one on average and up to 1.1 eV off; no alloy or metallic compound was checked, and of magnetic compounds only two oxides, whose O vacancies were 0.3 and 0.9 eV too high."}, "notes": ["It is in a supercell of 90 atoms that repeats every 8.9 Å.", "In the compound the chemical potential of Zr is at most its element's, and wherever it is lower, the vacancy costs less by as much.", "An element's sites are numbered in the order in which the structure lists them.", "The remaining notes are on the crystal's structure and ground state.", "A measured crystal that otherwise matches it is reported with a distortion to a lower symmetry, which the calculated one lacks."], "structure": {"cell": {"a": 5.576, "b": 5.587, "c": 8.828, "alpha": 81.97, "beta": 97.67, "gamma": 105.13}, "sites": [["Zr", "2i", 0.1654, 0.5043, 0.1605], ["Zr", "2i", 0.2494, 0.0757, 0.9211], ["Zr", "2i", 0.2488, 0.3966, 0.5789], ["Zr", "2i", 0.3214, 0.9838, 0.3338], ["Ni", "2i", 0.1527, 0.8487, 0.6528], ["Ni", "2i", 0.374, 0.6244, 0.8743], ["H", "2i", 0.0013, 0.2484, 0.9988], ["H", "2i", 0.005, 0.2422, 0.7497], ["H", "2i", 0.1202, 0.709, 0.4998], ["H", "2i", 0.1448, 0.249, 0.3556], ["H", "2i", 0.338, 0.2297, 0.1377], ["H", "2i", 0.3458, 0.0664, 0.5589], ["H", "2i", 0.3722, 0.6163, 0.3768], ["H", "2i", 0.3778, 0.8723, 0.1221], ["H", "2i", 0.4197, 0.4012, 0.7978]], "relaxed_in": "r²SCAN", "starting_structure": "a measured one, of the deuterated compound, from the Crystallography Open Database"}, "values": {"formation_energy_with_its_atom_put_in_its_element_eV": 3.08, "the_same_with_no_atom_moved_eV": 3.47, "element_as": "ω-Zr (space group P6/mmm, lower in r²SCAN than its usual form)", "change_of_net_moment_muB": 0.0}, "ground_state": {"method": "r²SCAN", "program": "dft", "energy_above_hull_meV_per_atom": 48, "magnetic_order": "none"}, "notes_on_the_results": {"notes": ["Of the sites that DFT relaxed, the cheapest is Zr3.", "Relaxing moves the nearest atoms: 8 H by between 0.11 Å inwards and 0.16 Å outwards.", "A learned potential (PET-OMat) gave DFT its first guesses. It also pushed the atoms around this vacancy to look for other minima, and the lowest that it reached in that way led DFT to the same energy as another starting structure. Also relaxed: Zr4 from a pushed guess, 0.23 eV higher (its largest move is H's 1.14 Å and its shortest new contact is H–H at 2.05 Å); Zr4 from its first guess, 0.25 eV higher (its largest move is H's 0.26 Å); Zr2 from its first guess, 0.38 eV higher (its largest move is H's 0.18 Å); Zr2 from a pushed guess, 0.48 eV higher; Zr1, 0.57 eV higher. That comparison is only on the relaxation's coarser k-points.", "The remaining notes are on the crystal's structure and ground state.", "The crystal's relaxation began in space group P-1 with 60 atoms in the primitive cell, and ended within 0.03 Å of a smaller cell in that group."]}, "run_times": {"this_property": ["The learned potential PET-OMat, relaxations of a supercell with a vacancy (89 atoms, 4 defect positions): 3.5 min on 16 vCPUs (AMD EPYC).", "r²SCAN relaxation in a fixed cell, 9 runs (3×3×3 k-mesh): from 42 s (89 atoms, 6 steps) to 2.4 min (89 atoms, 5 steps) on 16 vCPUs, summing to 11 min.", "r²SCAN single point, 23 runs: from 9 s (30 atoms, 81 k-points) to 4.4 min (89 atoms, 210 k-points) on 16 vCPUs, summing to 37 min.", "Together these used 14 vCPU-hours.", "Its runs, timed or not, include those on the perfect crystal, but not any shared ones behind its element's energy."]}}